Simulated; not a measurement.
{"molecule": "HfF4", "what": "The cross section and rate for the ionisation of hafnium tetrafluoride by electrons, with its polarisability, in the gas", "formula": "F4Hf", "about": "Each species is calculated as one molecule in vacuum, in its lowest form found. Molecules are chosen to fill series, and some have never been made.", "series": ["The ions of MF4, in the gas", "The ions of HfF3X, in the gas", "The ions of HfX4, in the gas", "The ions of HfCp₄₋ₙFₙ, in the gas", "The ions of HfH₄₋ₙFₙ, in the gas", "The ions of HfMe₄₋ₙFₙ, in the gas", "The ions of HfFₙ, in the gas", "The ions of HfF₄₋ₙClₙ, in the gas", "The ions of HfF₄₋ₙ(NH2)ₙ, in the gas", "The ions of HfF₄₋ₙ(NMe2)ₙ, in the gas", "The ions of HfF₄₋ₙ(OH)ₙ, in the gas"], "method": {"structure": "The lowest form found of the neutral, a singlet, from starts that the learned potential OrbMol-v2 proposed. It was relaxed in ωB97X-D3(BJ), in PySCF.", "cross_section": "The binary-encounter-Bethe (BEB) model of Kim and Rudd (Phys. Rev. A 50, 3954), a formula with no fitted constant, on the binding and kinetic energies of Hartree–Fock orbitals from PySCF 2.15.1. Those are in def2-TZVP. The level with the largest share (99%) of the orbital that ωB97X-D3(BJ)'s ion lacks is moved to ωB97M-V's vertical ionisation energy, as is any that lies above that, and the others keep Hartree–Fock's energies, which are often too deep. The rates depend strongly on those levels, so they're rougher than the peak. It's the total over all the ions that a collision gives, but leaves out excitation followed by autoionisation. Orbitals of like energies are listed together. Atoms beyond Ne have that basis uncontracted, and SBKJC core potentials, after Huo and Kim (Chem. Phys. Lett. 319, 576). Ionisation from those cores is left out.", "on_G₀W₀'s_levels": "The same sum, on ωB97X-D3(BJ)'s orbitals in that basis, with their binding energies from PySCF's G₀W₀ (density-fitted, by analytic continuation), and with no level moved. Each estimates a band of the photoelectron spectrum, without spin–orbit coupling, though beyond about 20 eV a real band often breaks up into satellites. Levels that DFT puts deeper than 40 eV only keep DFT's energies, and are marked so. A level's make-up is Löwdin's, in the free atoms' orbitals.", "dipole_and_polarisability": "ωB97M-V without its VV10 term, in PySCF, with all electrons in x2c-TZVPPall and diffuse functions. The polarisability is the electronic part alone, from the dipole in small static fields."}, "checks_against_measurements": ["On 1 measured peak cross section of a transition metal's compound, BEB on Hartree–Fock's levels is off by 0.30 Å² (2.0%), but that is too few to judge. BEB on G₀W₀'s levels is off by 9.7%.", "The rates, and the cross sections away from the peak, aren't checked.", "On 23 measured first photoelectron bands of transition metals' compounds (mostly closed shells), G₀W₀ is off by a mean of 0.25 eV (2.6%) and at most 0.7 eV, which passes the limit of 5% that was set beforehand. Their deeper levels aren't checked.", "On 16 measured polarisabilities (of hydrides, halides, three metallocenes and OsO4), ωB97M-V is off by a mean of 0.31 Å³ (3.6%), which passes the limit of 6% that was set beforehand, as do its trends. It had no case like this one, so this counts as unchecked."], "doubts": ["Some of these results are doubtful; see the notes after them."], "vertical_ionisation_energy_eV": {"ωB97M-V": 15.04, "PBE0-D3(BJ)": 14.44, "r²SCAN-D4": 13.82, "B2GP-PLYP-D3(BJ)": 14.96, "CCSD(T)": 15.42}, "Hartree–Fock_orbitals_[binding_eV,kinetic_eV,electrons]": [[17.6, 83.5, 6, "moved to the ionisation energy"], [17.7, 83.0, 6], [18.7, 78.6, 12], [41.5, 101.0, 6], [42.8, 105.4, 2], [48.5, 49.7, 6], [84.2, 33.1, 2], [715.5, 1013.4, 8]], "BEB_cross_section_Å²": {"20 eV": 0.669, "30 eV": 2.83, "50 eV": 5.2, "70 eV": 6.36, "100 eV": 6.99, "200 eV": 6.61, "500 eV": 4.46, "1000 eV": 2.86}, "its_peak": {"eV": 122, "Å²": 7.08}, "BEB_rate_coefficient_for_Maxwellian_electrons_m³_per_s": {"kT = 2 eV": {"value": 1.1e-17, "with_the_methods'_highest_and_lowest_ionisation_energies": [9.9e-18, 2e-17]}, "kT = 3 eV": {"value": 2.3e-16, "with_the_methods'_highest_and_lowest_ionisation_energies": [2.1e-16, 3.2e-16]}, "kT = 5 eV": {"value": 3e-15, "with_the_methods'_highest_and_lowest_ionisation_energies": [2.8e-15, 3.6e-15]}, "kT = 10 eV": {"value": 2.6e-14, "with_the_methods'_highest_and_lowest_ionisation_energies": [2.6e-14, 2.9e-14]}}, "on_G₀W₀'s_levels": {"G₀W₀_levels_[binding_eV,kinetic_eV,electrons,make-up]": [[15.4, 85.0, 12, "98% F 2p"], [16.5, 77.5, 10, "85% F 2p"], [16.6, 82.5, 2, "93% F 2p"], [36.6, 106.8, 8, "87% F 2s"], [43.5, 45.0, 6, "91% Hf 5p", "DFT's"], [75.3, 33.5, 2, "98% Hf 5s", "DFT's"], [673.9, 1012.9, 8, "100% F 1s", "DFT's"]], "BEB_cross_section_Å²": {"20 eV": 1.19, "30 eV": 3.64, "50 eV": 6.28, "70 eV": 7.51, "100 eV": 8.13, "200 eV": 7.54, "500 eV": 5.02, "1000 eV": 3.2}, "its_peak": {"eV": 116, "Å²": 8.18}, "BEB_rate_coefficient_for_Maxwellian_electrons_m³_per_s": {"kT = 2 eV": 1.9e-17, "kT = 3 eV": 3.6e-16, "kT = 5 eV": 4.3e-15, "kT = 10 eV": 3.4e-14}, "agreement": "Its first level, at 15.37 eV, is 2% above ωB97M-V's vertical ionisation energy without its spin–orbit shift. Its peak is 16% above that on Hartree–Fock's levels, and its rate at kT = 3 eV is 57% above theirs."}, "in_ωB97M-V": {"dipole_moment_D": 0.01, "mean_polarisability_Å³": 5.09}, "atoms_in_ωB97X-D3(BJ)_Å": "Hf 0.000 0.000 0.000; F 1.384 -1.047 -0.784; F 0.589 1.803 0.162; F -0.420 -0.685 1.726; F -1.550 -0.068 -1.104", "notes_on_the_results": {"doubts": ["ωB97M-V is 0.38 eV from CCSD(T) for the vertical ionisation energy, so the main value is unsure."]}, "run_times": ["ωB97X-D3(BJ) relaxations of a neutral species, with its vibrations, and its single points in four functionals and with spin–orbit coupling, and its ions at that structure, its Hartree–Fock orbitals and its dipole in small fields, in PySCF (5 atoms): 573 s on 4 vCPUs (AMD EPYC).", "ωB97X-D3(BJ) single points of a neutral and its cation, with the neutral's Hartree–Fock orbitals and G0W0 levels, in PySCF (5 atoms): 20 s on 4 vCPUs (AMD EPYC)."]}